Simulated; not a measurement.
{"formula": "CeNiC2", "space_group": "Amm2", "property": "a calculation that gave no result", "of": "relaxed structure and ground state", "method": {"name": "rVV10", "program": "VASP 6.6.1", "in_general": "The crystal is relaxed with density functional theory in VASP, a plane-wave PAW code, using rVV10, a nonlocal van der Waals functional, with spin. DFT starts from a learned potential's guess (PET-MAD or PET-OMat) where that lies near the starting structure, and from the starting structure too where the guess goes far. A few collinear magnetic orders are tried wherever a moment survives, and the relaxation keeps the starting symmetry unless such an order lowers it. All this is at 0 K, for perfectly ordered crystals, without zero-point energy, spin–orbit coupling or a Hubbard U. VASP gives the energies, forces and stresses, and our own optimiser moves the atoms and the cell, with the stress corrected for the finite cutoff."}, "notes": ["Its times may leave out other runs that it had begun."], "structure": {"relaxed_in": null, "starting_structure": "a calculated one from the Materials Project", "before_relaxation": {"space_group": "Amm2", "cell": {"a": 3.863, "b": 4.509, "c": 6.059}, "sites": [["Ce", "2a", 0, 0, 0], ["Ni", "2b", 0.5, 0, 0.3945], ["C", "4e", 0.5, 0.1526, 0.7037]]}}, "notes_on_the_results": {"notes": ["The electrons settled in another state when the bands were calculated."]}, "run_times": {"this_calculation": ["VASP, rVV10 single point, 17 runs: from 71 s (4 atoms, 392 k-points, light settings) to 52 min (8 atoms, 240 k-points, spin-polarised, light settings) on 16 vCPUs, summing to 3.8 h.", "VASP, rVV10 single point, 3 runs (16 atoms, 120 k-points, spin-polarised, light settings): 4.6 to 47 min each on 32 vCPUs (AMD EPYC), summing to 57 min.", "The learned potential PET-OMat, finite-difference Hessian to precondition DFT's relaxation, 8 runs: from 8 s (4 atoms) to 13 s (8 atoms) on 4 vCPUs (AMD EPYC), summing to 80 s.", "VASP, rVV10 relaxation, 8 runs: from 5.6 min (4 atoms, 384 k-points, 3 steps) to 94 min (8 atoms, 196 k-points, spin-polarised, 4 steps) on 16 vCPUs, summing to 5.0 h.", "VASP, rVV10 single point with band energies (8 atoms, 1,152 k-points, bands at 188 k-points, spin-polarised): 98 min on 16 vCPUs (AMD EPYC).", "Together these used 197 vCPU-hours."]}}